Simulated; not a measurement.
{"formula": "CsV(C2O4)2·6H2O", "space_group": "C2/m", "property": "electric field gradients and quadrupole couplings", "method": {"name": "r²SCAN+U+rVV10 (U = 1 eV on V)", "program": "dft", "known_error": "In our tests on 74 crystals, none a known magnet or with a U, 83 quadrupole couplings lay typically 10% from the measured ones, but small ones can be far off, and in four salts with nearly degenerate d orbitals Fe's Mössbauer splittings were mostly 1.6 to 3 times too large."}, "notes": ["The gradients are for atoms at rest. Vzz is the tensor's principal value of largest size. A coupling is the size of eQVzz/h, for the isotope's tabulated quadrupole moment Q (Stone, IAEA, INDC(NDS)-0833, 2021). A site's number counts its element's sites in the structure's order.", "The gradients are those of the magnetic state, whose order, uneven filling of the orbitals or slight distortion can give a site a gradient or an asymmetry that the structure's symmetry forbids. Where it makes a site's atoms differ, the largest is given. An NQR line leaves out the hyperfine field of that order, which would split it.", "Our tests had no ²H. Where water or a CH₃, NH₃ or NH₄ group turns, a measured coupling is an average, and can be far smaller.", "The remaining notes are on the crystal's structure and ground state.", "In our tests on oxides, the gap in r²SCAN with a U missed measured ones by 0.5 eV on average, and was about as often too wide as too narrow.", "r²SCAN+U+rVV10 can choose the wrong magnetic order, or give one to a crystal that really has none."], "caution": "Some of these results are doubtful; see the notes after them.", "structure": {"cell": {"a": 8.809, "b": 7.402, "c": 10.278, "beta": 100.51}, "sites": [["Cs", "2a", 0, 0, 0], ["V", "2d", 0, 0.5, 0.5], ["H", "4i", 0.1975, 0, 0.4758], ["H", "4i", 0.2814, 0, 0.6407], ["H", "8j", 0.0051, 0.107, 0.3427], ["H", "8j", 0.2328, 0.3931, 0.1706], ["C", "8j", 0.1314, 0.3958, 0.762], ["O", "4i", 0.0705, 0, 0.342], ["O", "4i", 0.2937, 0, 0.5447], ["O", "4i", 0.3115, 0, 0.7939], ["O", "8j", 0.073, 0.3248, 0.6499], ["O", "8j", 0.186, 0.312, 0.8631]], "relaxed_in": "r²SCAN+U+rVV10 (U = 1 eV on V)", "starting_structure": "a calculated one from the Materials Project"}, "values": {"sites": {"Cs": {"Vzz_1e21_V_per_m2": -7.37, "asymmetry": 0.54, "isotope": "133Cs", "quadrupole_coupling_size_MHz": 0.611, "highest_NQR_line_MHz": 0.127}, "V": {"Vzz_1e21_V_per_m2": -8.36, "asymmetry": 0.77, "Vzz_axis": "at 90° to its shortest bond (to O)", "isotope": "51V", "quadrupole_coupling_size_MHz": 10.5, "highest_NQR_line_MHz": 2.11}, "H1": {"Vzz_1e21_V_per_m2": 2.63, "asymmetry": 0.13, "isotope": "2H", "quadrupole_coupling_size_MHz": 0.182, "highest_NQR_line_MHz": 0.143}, "H2": {"Vzz_1e21_V_per_m2": 2.31, "asymmetry": 0.14, "isotope": "2H", "quadrupole_coupling_size_MHz": 0.16, "highest_NQR_line_MHz": 0.126}, "H3": {"Vzz_1e21_V_per_m2": 3.42, "asymmetry": 0.1, "isotope": "2H", "quadrupole_coupling_size_MHz": 0.236, "highest_NQR_line_MHz": 0.183}, "H4": {"Vzz_1e21_V_per_m2": 3.35, "asymmetry": 0.13, "isotope": "2H", "quadrupole_coupling_size_MHz": 0.232, "highest_NQR_line_MHz": 0.181}, "C": {"Vzz_1e21_V_per_m2": 3.73, "asymmetry": 0.49}, "O1": {"Vzz_1e21_V_per_m2": -11.9, "asymmetry": 0.93, "isotope": "17O", "quadrupole_coupling_size_MHz": 7.36, "highest_NQR_line_MHz": 1.97}, "O2": {"Vzz_1e21_V_per_m2": -11.3, "asymmetry": 0.69, "isotope": "17O", "quadrupole_coupling_size_MHz": 6.98, "highest_NQR_line_MHz": 1.94}, "O3": {"Vzz_1e21_V_per_m2": -12.4, "asymmetry": 0.85, "isotope": "17O", "quadrupole_coupling_size_MHz": 7.67, "highest_NQR_line_MHz": 2.08}, "O4": {"Vzz_1e21_V_per_m2": 10.1, "asymmetry": 0.79, "isotope": "17O", "quadrupole_coupling_size_MHz": 6.26, "highest_NQR_line_MHz": 1.72}, "O5": {"Vzz_1e21_V_per_m2": -13.6, "asymmetry": 0.2, "isotope": "17O", "quadrupole_coupling_size_MHz": 8.43, "highest_NQR_line_MHz": 2.51}}}, "ground_state": {"method": "r²SCAN+U+rVV10", "program": "dft", "energy_above_hull_meV_per_atom": 26, "magnetic_order": "ferromagnetic", "kind_of_order_is_decided_in_this_method": false}, "notes_on_the_results": {"notes": ["By Löwdin's projections, V's d orbitals hold 3.19 electrons, and dxy + dx²−y² − (dxz + dyz)/2 − dz² is −0.49, with z along the axis of Vzz. These counts move charge from anions to cations, so they compare only between sites with like neighbours, and to about 0.03 electron. A positive imbalance makes Vzz more positive, but uneven p orbitals, which aren't counted, often outweigh it.", "Where the asymmetry is near 1, Vzz's sign and axis say little.", "The remaining notes are on the crystal's structure and ground state.", "The crystal's relaxation began in space group C2 with 32 atoms in the primitive cell, and ended within 0.03 Å of the higher symmetry of space group C2/m.", "The magnetic order is undecided, since the lowest states are too close to rank with confidence.", "The electrons with a U may settle in several states, and this is the lowest that a search found in this cell."]}, "run_times": {"this_property": ["r²SCAN+U+rVV10 single point with electric field gradients (32 atoms, 120 k-points, spin-polarised): 70 s on 16 vCPUs (Intel Xeon).", "r²SCAN+U+rVV10 single point (32 atoms, 120 k-points, spin-polarised): 99 s on 16 vCPUs (Intel Xeon).", "Together these used 45 vCPU-minutes."]}}